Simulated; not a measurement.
{"formula": "CaLaAgFeO6", "space_group": "Pc", "property": "effective masses", "method": {"name": "r²SCAN+U without spin–orbit coupling or phonons, as the bare bands' conductivity masses, averaged over each edge's carriers at 300 K", "program": "The DFT code and BoltzTraP2 26.3.1"}, "notes": ["A carrier's mass is the harmonic mean over directions.", "The distance to the next band is the least at one k-point, among the states within 0.1 eV of the edge.", "The moments are held in their order, which a real crystal may have lost at 300 K. Another order, even of nearly the same energy, can halve or double a heavy mass.", "These masses can depend strongly on the U, and with the same U two codes differed by a quarter in one of our tests. Real carriers in such a crystal may hop as small polarons, which are left out.", "The remaining notes are on the crystal's structure and ground state.", "In our tests on oxides, the gap in r²SCAN with a U missed measured ones by 0.5 eV on average, and was about as often too wide as too narrow.", "r²SCAN+U can choose the wrong magnetic order, or give one to a crystal that really has none."], "caution": "Some of these results are doubtful; see the notes after them.", "structure": {"cell": {"a": 5.464, "b": 6.32, "c": 9.295, "beta": 127.08}, "sites": [["Ag", "2a", 0, 0.2298, 0], ["Ca", "2a", 0.2656, 0.1642, 0.7504], ["La", "2a", 0.7301, 0.3484, 0.2519], ["Fe", "2a", 0.4927, 0.2127, 0.5092], ["O", "2a", 0.1526, 0.2025, 0.2601], ["O", "2a", 0.2756, 0.389, 0.5472], ["O", "2a", 0.37, 0.0582, 0.0564], ["O", "2a", 0.6566, 0.4113, 0.9512], ["O", "2a", 0.7353, 0.1038, 0.459], ["O", "2a", 0.8583, 0.276, 0.7453]], "relaxed_in": "r²SCAN+U (U = 2.5 eV on Fe)", "starting_structure": "a calculated one from the Materials Project"}, "values": {"electron_mass_mₑ": 2.3, "electron_masses_by_direction_mₑ": {"at 5° from the normal to the ab plane": 1.1, "along b": 4.3, "at 5° from a": 8.7}, "electron_density_of_states_mass_mₑ": 3.2, "effective_density_of_conduction_states_at_300_K_per_cm3": 1.4e+20, "distance_to_the_next_conduction_band_of_its_spin_eV": 0.2, "hole_mass_mₑ": 7.0, "hole_masses_by_direction_mₑ": {"along b": 5.4, "at 19° from the normal to the ab plane": 6.2, "at 19° from a": 12}, "hole_density_of_states_mass_mₑ": 11, "effective_density_of_valence_states_at_300_K_per_cm3": 9e+20, "distance_to_the_next_valence_band_of_its_spin_eV": 0.0}, "ground_state": {"method": "r²SCAN+U", "program": "dft", "energy_above_hull_meV_per_atom": 81, "magnetic_order": "antiferromagnetic"}, "notes_on_the_results": {"notes": ["The gap of these bands, 0.70 eV, is well under HSE06's, 1.63, but HSE06 can overstate the gaps of such compounds, so either may be the nearer.", "The magnetic cell is twice as large as the crystal's primitive cell. That folds the bands, so the next band can be the same one, brought from another wavevector."], "on_the_method": {"known_error": "We have no test on magnets or on bands as narrow as its holes', whose masses depend strongly on the functional and the U, and whose real carriers often hop as small polarons."}}, "run_times": {"this_property": ["r²SCAN+U single point with band energies, 9 runs (40 atoms, 72 k-points, spin-polarised): from 45 s (bands at 1 k-point) to 8.6 min (bands at 160 k-points) on 16 vCPUs, summing to 34 min.", "BoltzTraP2, band interpolation and Boltzmann transport (40 atoms, 22 bands, 577 irreducible k-points): 26 s on 4 vCPUs (Intel Xeon).", "Together these used 9.0 vCPU-hours."]}}